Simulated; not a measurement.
{"material": "Fm-3m Rh₂P(110) on Pm-3m Pd₃Sn(110)", "family": "joints between two conductors", "design": {"substrate": "Pd3Sn", "film": "Rh2P", "fit": 1}, "method": "One abrupt interface between two stoichiometric slabs in vacuum, at 0 K, with the film strained to the substrate. Indices are on the axes of each space group's standard setting. Each crystal was relaxed beforehand in r²SCAN+rVV10 in VASP. The learned potential PET-MAD ranked its faces and endings, and with D3 chose the arrangement, and but for magnetic metals and some other magnets set the film's thinning and inner displacements and each slab's far face, which DFT holds as they are. r²SCAN+rVV10 in our DFT code (PAW, 480 eV, dipole correction) relaxed up to 6 Å on each side of the interface, and the same atoms of each slab alone, for up to three pairs of endings. The values are those of the pair with the highest work of separation less the cost of its two cuts, which is the potential's less what the bare slabs gain in DFT.", "check_against_measurements": {"summary": "The works were compared with published values for 30 pairs. The 6 pairs of solid elements, whose values rest on estimated surface energies, were 0.27 J/m² off (root mean square), but the 24 of a metal on a carbide, nitride or boride, mostly measured as liquid drops and then raised by 28% (the median by which the solid metals' calculated surface energies exceed their liquids' measured surface tensions), were 1.3 J/m² too high on average, and their differences hardly beat predicting none (1.15 against 1.26 J/m²). The work functions of 41 faces, nearly all of elements, were 0.31 eV off, and 0.11 eV too low on average. Works between other compounds, and the distance, are unchecked. About a fifth of the library was added after this comparison: most of its magnets, ordered alloys and semimetals, every crystal of over 24 atoms, and those with Pr, Nd or a noble gas.", "properties": {"work of separation": {"bar": "missed, with an error in a change of 1.18 J/m², against a bar of 0.45 and 1.44 for predicting no change", "least_change_taken_as_resolved": "1.45 J/m²"}, "contact potential": {"bar": "missed, with an error in a change of 0.41 eV, against a bar of 0.30 and 0.82 for predicting no change", "least_change_taken_as_resolved": "0.45 eV"}}}, "warnings": ["Nothing tests how far the two crystals would react in time, or whether this interface could be grown. Other faces, endings or oxygen contents can give very different values."], "substrate": {"formula": "Pd3Sn", "space_group": "Pm-3m", "lattice_lengths_A": [3.993, 3.993, 3.993], "face": "(110)", "cells_in_the_ending": 1, "outer_planes_before_relaxing": "Pd₂, PdSn at 1.4 Å, Pd₂ at 2.8 Å", "on_the_relaxed_bare_face": "each element's outermost atom lies at a depth of 0.0 Å for Pd and 1.2 Å for Sn", "bare_work_function_eV": 4.32}, "film": {"formula": "Rh2P", "space_group": "Fm-3m", "lattice_lengths_A": [5.498, 5.498, 5.498], "face": "(110)", "cells_in_the_ending": 1, "outer_planes_before_relaxing": "Rh₂P, Rh₂P at 1.9 Å", "on_the_relaxed_bare_face": "each element's outermost atom lies at a depth of 0.0 Å for Rh and 0.0 Å for P", "note": "The lattice lengths are the unstrained crystal's, and the bare levels the strained film's.", "bare_work_function_eV": 4.88}, "fit": "1 cell of Rh₂P(110) on 1 of Pd₃Sn(110), with [1-10] along [001], in 22.5 Å² and 38 atoms; the film is strained by +2.7% and +2.7% in the plane and −2.5% along its normal", "values": {"work_of_separation_J_per_m2": 3.36, "shortest_distance_across_A": 2.18, "contact_potential_eV": 0.56}, "standard_errors": {}, "definitions": {"work_of_separation_J_per_m2": "The energy to part the interface into two relaxed slabs, with the film still strained.", "shortest_distance_across_A": "The shortest distance between an atom of the substrate and one of the film.", "contact_potential_eV": "The film's work function less the substrate's, on the bare faces that join."}, "search": ["the learned potential PET-MAD, with D3's dispersion, relaxed 30 placings of 3 pairs of endings, and has a work of separation of 3.69 J/m² for this one", "Pd₃Sn ends, before relaxing and in one cell of its face, in Pd₂, PdSn at 1.4 Å, Pd₂ at 2.8 Å", "Rh₂P ends, before relaxing and in one cell of its face, in Rh₂P, Rh₂P at 1.9 Å"], "other_endings": ["in the same DFT with Pd₃Sn ending in PdSn, Pd₂ at 1.4 Å, PdSn at 2.8 Å, which ranks 0.37 J/m² behind: contact potential +0.34 eV and work of separation 2.99 J/m², with a bare work function of 4.54 eV for Pd₃Sn and P–Pd nearest across (its joined cell's furthest atom, of P, moved 0.25 Å)", "in the same DFT with Pd₃Sn ending in Pd, PdSn at 1.4 Å, Pd₂ at 2.8 Å (the cut goes through a plane of Pd₂, and leaves it partly filled, with Pd), which ranks 0.58 J/m² behind: contact potential +0.61 eV and work of separation 2.96 J/m², with a bare work function of 4.27 eV for Pd₃Sn and Rh–Sn nearest across (its joined cell's furthest atom, of Pd, moved 0.23 Å)"], "bonding": "shortest distance across 2.18 Å (P–Pd, the film's atom first); contacts within 1.17 times their covalent radii and 0.7 Å of both atoms' shortest: P–Pd 4.4 per nm² at 2.18 Å, Rh–Pd 22.2 per nm² at 2.75–3.11 Å, Rh–Sn 4.4 per nm² at 2.98 Å", "structure": {"cell_A": [[3.993, 0.0, 0.0], [0.0, 5.647, 0.0], [0.0, 0.0, 38.4]], "symbols": "Pd Sn Pd Pd Pd Sn Pd Pd Pd Sn Pd Pd Pd Sn Pd Pd Pd Sn Pd Pd Rh Rh P Rh Rh P Rh Rh P Rh Rh P Rh Rh P Rh Rh P", "substrate_atoms": 20, "positions_from_the_learned_potential_A": [[0.0, 0.0, 7.41], [0.0, 2.83, 7.37], [2.0, 4.22, 8.66], [2.0, 1.43, 8.66], [0.0, 2.83, 10.12], [0.0, 0.0, 10.12], [2.0, 1.41, 11.5], [2.0, 4.24, 11.5], [0.0, 0.0, 12.91], [0.0, 2.82, 12.91], [2.0, 4.24, 14.32], [2.0, 1.41, 14.32], [3.99, 2.83, 15.74], [3.99, 5.62, 15.76], [2.0, 1.38, 17.05], [2.0, 4.19, 17.17], [3.99, 5.63, 18.54], [0.0, 2.91, 18.65], [1.99, 4.24, 20.05], [2.0, 1.44, 19.72], [1.99, 2.37, 31.03], [1.99, 5.13, 31.02], [3.99, 3.76, 31.0], [3.98, 5.18, 29.17], [3.98, 2.33, 29.17], [1.99, 0.93, 29.23], [1.99, 2.35, 27.31], [1.99, 5.16, 27.31], [3.98, 3.75, 27.3], [3.98, 5.17, 25.42], [3.99, 2.33, 25.41], [1.99, 0.93, 25.44], [1.99, 2.37, 23.55], [1.99, 5.13, 23.59], [3.99, 3.75, 23.48], [3.98, 5.23, 21.66], [3.99, 2.37, 21.59], [1.98, 0.89, 21.84]], "relaxed_positions_A": [[0.0, 0.0, 7.41], [0.0, 2.83, 7.37], [2.0, 4.22, 8.66], [2.0, 1.43, 8.66], [0.0, 2.83, 10.12], [0.0, 0.0, 10.12], [2.0, 1.41, 11.5], [2.0, 4.24, 11.5], [0.0, 0.0, 12.91], [0.0, 2.82, 12.91], [2.0, 4.24, 14.32], [2.0, 1.41, 14.32], [3.99, 2.82, 15.75], [3.99, 5.61, 15.73], [2.0, 1.34, 17.05], [1.99, 4.16, 17.2], [3.99, 5.58, 18.54], [-0.0, 2.85, 18.63], [1.99, 4.19, 20.06], [1.99, 1.39, 19.71], [1.99, 2.4, 31.05], [1.99, 5.16, 31.05], [3.99, 3.78, 31.03], [3.99, 5.21, 29.19], [3.99, 2.35, 29.19], [1.99, 0.95, 29.26], [1.99, 2.37, 27.33], [1.99, 5.18, 27.33], [3.99, 3.78, 27.32], [3.99, 5.2, 25.44], [3.99, 2.38, 25.43], [1.99, 0.97, 25.46], [1.99, 2.41, 23.56], [1.99, 5.18, 23.58], [3.99, 3.8, 23.48], [3.99, 5.24, 21.64], [3.99, 2.4, 21.58], [1.99, 0.96, 21.86]], "largest_force_eV_per_A": 0.02}, "run_times": ["structure search with the learned potential PET-MAD and D3 (38 atoms): 115 s on 16 vCPUs (AMD EPYC).", "r²SCAN+rVV10 relaxation of a slab in our DFT code, 7 runs (18 to 38 atoms): 22 to 133 s each on 16 vCPUs (AMD EPYC, Intel Xeon).", "r²SCAN+rVV10 single point of a slab in our DFT code, 7 runs (18 to 38 atoms): 12 to 93 s each on 16 vCPUs (AMD EPYC, Intel Xeon)."]}